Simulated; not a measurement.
{"formula": "Sr2Ni3CuSb4", "space_group": "P-4m2", "property": "plasma frequency and Fermi velocity", "method": {"name": "r²SCAN", "program": "The DFT code and BoltzTraP2 26.3.1", "known_error": "In our tests on 28 metals, its plasma frequencies missed the measured ones by 13% in the median and were mostly too high, most of all in the magnets Fe and FeSn, at 1.7 and 2.6 times the measured."}, "notes": ["BoltzTraP2 interpolated the bands from 654 irreducible k-points. The sums over the Fermi surface are at 300 K, without spin–orbit coupling. The plasma frequency is Drude's, unscreened. All electrons are taken to have one mean free path λ, which isn't calculated. Correlations that make electrons heavier are left out."], "values": {"plasma_frequency_eV": 3.9, "rms_fermi_velocity_1e5_m_per_s": 5.05, "resistivity_times_mean_free_path_1e-16_ohm_m2": 17.5, "lowest_plasma_frequency_eV": 3.18, "highest_plasma_frequency_eV": 4.22, "resistivity_times_mean_free_path_along_best_axis_1e-16_ohm_m2": 15.0, "resistivity_times_mean_free_path_along_worst_axis_1e-16_ohm_m2": 26.2}, "structure": {"cell": {"a": 4.509, "c": 10.326}, "sites": [["Sr", "2g", 0, 0.5, 0.2431], ["Ni", "1a", 0, 0, 0], ["Ni", "2g", 0, 0.5, 0.6205], ["Cu", "1b", 0.5, 0.5, 0], ["Sb", "1c", 0.5, 0.5, 0.5], ["Sb", "1d", 0, 0, 0.5], ["Sb", "2g", 0, 0.5, 0.8687]], "relaxed_in": "r²SCAN", "starting_structure": "a calculated one from the Alexandria database"}, "ground_state": {"method": "r²SCAN", "program": "dft", "energy_above_hull_meV_per_atom": 25, "magnetic_order": "none"}, "notes_on_the_results": {"notes": ["The plasma frequency is 4.22 eV in the ab plane and 3.18 along c, with a root mean square of 3.90. On their own k-mesh, these sums have 0.48 states per eV and atom at the Fermi level.", "The resistivity times λ is 15.0 × 10⁻¹⁶ Ω m² in the ab plane and 26.2 along c, with a harmonic mean of 17.5."]}, "run_times": {"this_property": ["r²SCAN single point with band energies (10 atoms, 216 k-points, bands at 50 k-points): 22 s on 4 vCPUs (AMD EPYC).", "r²SCAN single point with band energies, 6 runs (10 atoms, 216 k-points): from 22 s (bands at 105 k-points) to 32 s (bands at 320 k-points) on 16 vCPUs (AMD EPYC), summing to 2.9 min.", "BoltzTraP2, band interpolation and Boltzmann transport, 4 runs (10 atoms): from 5 s (6 bands, 50 irreducible k-points) to 6 s (7 bands, 654 irreducible k-points) on 4 vCPUs (AMD EPYC), summing to 22 s.", "Together these used 49 vCPU-minutes."]}}